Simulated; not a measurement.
{"formula": "LaAuSe2", "space_group": "Pbcm", "property": "surface energy and band edges", "of": {"face": "(1 1 0)", "termination": "Se, with La at 0.84 Å beneath it as cut"}, "method": {"name": "r²SCAN+rVV10 on a slab, with HSE06 for the band edges that are marked so", "program": "dft", "known_error": "In our tests on ten faces, ionisation energies were on average 0.4 eV off in HSE06 and 0.8 in r²SCAN, and up to 1.1 and 1.7 too low (MgO), and seven faces' affinities 0.3 and 0.4 eV off on average, and up to 0.9 and 1.2; the surface energy is untested."}, "notes": ["The cut isn't flat, but goes round some atoms.", "The cut breaks 12.4 La–Se (3.05 to 3.63 Å) bonds per nm², besides 5.0 Au–Se (3.34 Å) and 5.0 La–Au (3.33 Å) contacts, for the two new faces together.", "The slab is bare and stoichiometric. A learned potential (PET-OMat) chose its cut and starting positions, from which r²SCAN+rVV10 relaxed it, with its middle held. A reconstruction may have been missed.", "The values leave out spin–orbit coupling.", "The remaining notes are on the crystal's structure and ground state.", "The gap in r²SCAN+rVV10 is typically 20 to 30% too narrow, by our tests."], "structure": {"cell": {"a": 6.462, "b": 7.595, "c": 8.062}, "sites": [["La", "4d", 0.1686, 0.0393, 0.25], ["Au", "4c", 0.4946, 0.25, 0], ["Se", "4c", 0.9161, 0.25, 0], ["Se", "4d", 0.3746, 0.4167, 0.25]], "relaxed_in": "r²SCAN+rVV10", "starting_structure": "a calculated one from the Alexandria database", "slab": {"atoms": 80, "thickness_A": 24.6, "surface_cell": {"a": 8.06, "b": 9.97, "gamma": 90.0}}}, "values": {"surface_energy_J_per_m2": 0.67, "ionisation_energy_eV": 4.98, "electron_affinity_eV": 3.63, "ionisation_energy_hse06_eV": 5.23, "electron_affinity_hse06_eV": 3.41, "gap_at_face_eV": 1.35, "tensile_surface_stress_averaged_over_directions_N_per_m": 0.8, "outer_atoms_move_out_from_slab_middle_A": {"Se": 0.05}}, "ground_state": {"method": "r²SCAN+rVV10", "program": "dft", "energy_above_hull_meV_per_atom": 52, "magnetic_order": "none"}, "notes_on_the_results": {"notes": ["Another cut of this face gives 0.71 J/m²."]}, "run_times": {"this_property": ["The learned potential PET-OMat, first guess at the structure, which DFT may not use (16 atoms): 8 s on 4 vCPUs (Intel Xeon).", "The learned potential PET-OMat, screening and relaxations of candidate slabs, 3 runs (at most 128 atoms): from 39 s (1 face) to 7.7 min (12 faces) on 16 vCPUs (AMD EPYC), summing to 10 min.", "r²SCAN+rVV10 relaxation in a fixed cell, 8 runs (cell with vacuum): from 18 s (32 atoms, 6 k-points, 7 steps) to 93 s (80 atoms, 4 k-points, 7 steps) on 16 vCPUs (AMD EPYC), summing to 5.7 min.", "r²SCAN+rVV10 single point, 11 runs (cell with vacuum): from 11 s (32 atoms, 9 k-points) to 53 s (80 atoms, 9 k-points) on 16 vCPUs, summing to 4.4 min.", "r²SCAN+rVV10 single point, 4 runs: from 21 s (16 atoms, 45 k-points) to 37 s (16 atoms, 36 k-points) on 4 vCPUs (Intel Xeon), summing to 2.1 min.", "r²SCAN+rVV10 single point with band energies, 4 runs (cell with vacuum): from 34 s (48 atoms, 9 k-points, bands at 16 k-points) to 2.9 min (80 atoms, 9 k-points, bands at 14 k-points) on 16 vCPUs, summing to 7.6 min.", "r²SCAN+rVV10 single point with band energies, 2 runs (16 atoms, bands at 1 k-point): 18 s (54 k-points) and 31 s (24 k-points) on 4 vCPUs (Intel Xeon).", "HSE06 single point with band energies (16 atoms, 54 k-points, bands at 5 k-points): 42 s on 32 vCPUs (Intel Xeon).", "HSE06 single point, 4 runs (4 k-points, cell with vacuum): from 45 s (32 atoms) to 2.9 min (48 atoms) on 16 vCPUs, summing to 7.5 min.", "Together these used 10 vCPU-hours.", "These runs were for 4 cuts of its faces together."]}}